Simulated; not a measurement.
{"formula": "Mn2O3", "space_group": "Pbca", "property": "a calculation that gave no result", "of": "relaxed structure and ground state", "method": {"name": "PBE", "program": "VASP 6.6.1", "in_general": "The crystal is relaxed with density functional theory in VASP, a plane-wave PAW code, using PBE, a GGA functional, with spin. DFT starts from a learned potential's guess (PET-MAD or PET-OMat) where that lies near the starting structure, and from the starting structure too where the guess goes far. A few collinear magnetic orders are tried wherever a moment survives, and the relaxation keeps the starting symmetry unless such an order lowers it. All this is at 0 K, for perfectly ordered crystals, without zero-point energy, spin–orbit coupling, a Hubbard U or long-range dispersion forces. VASP gives the energies, forces and stresses, and our own optimiser moves the atoms and the cell, with the stress corrected for the finite cutoff."}, "notes": ["Its times may leave out other runs that it had begun."], "structure": {"relaxed_in": null, "starting_structure": "a measured one from the Crystallography Open Database", "before_relaxation": {"space_group": "Pbca", "cell": {"a": 9.405, "b": 9.423, "c": 9.416}, "sites": [["Mn", "4a", 0, 0, 0], ["Mn", "4b", 0, 0, 0.5], ["Mn", "8c", 0.0059, 0.2475, 0.2152], ["Mn", "8c", 0.2147, 0.0013, 0.753], ["Mn", "8c", 0.2456, 0.7149, 0.0046], ["O", "8c", 0.0805, 0.6276, 0.1492], ["O", "8c", 0.0851, 0.1299, 0.8557], ["O", "8c", 0.1241, 0.6469, 0.4196], ["O", "8c", 0.1343, 0.1471, 0.5869], ["O", "8c", 0.1443, 0.5824, 0.8745], ["O", "8c", 0.1503, 0.0847, 0.133]]}}, "notes_on_the_results": {"notes": ["It was stopped before it finished."]}, "run_times": {"this_calculation": ["The learned potential PET-OMat, first guess at the structure, which DFT may not use (80 atoms): 12 s on 4 vCPUs (Intel Xeon).", "VASP, PBE single point, 8 runs (80 atoms, spin-polarised): from 21 min (3×3×3 k-mesh, light settings) to 3.1 h (54 k-points) on 32 vCPUs, summing to 7.3 h.", "The learned potential PET-OMat, finite-difference Hessian to precondition DFT's relaxation, 3 runs (80 atoms): 16 to 54 s each on 4 vCPUs, summing to 93 s.", "VASP, PBE relaxation, 2 runs (80 atoms, spin-polarised): 2.5 h (54 k-points, 2 steps) and 4.7 h (36 k-points, 7 steps) on 32 vCPUs.", "VASP, PBE relaxation, unfinished (80 atoms, 36 k-points, spin-polarised): 10 h on 32 vCPUs (Intel Xeon).", "VASP, PBE single point with band energies, unfinished (80 atoms, 54 k-points, spin-polarised): 10 h on 32 vCPUs (AMD EPYC).", "Together these used 1104 vCPU-hours."]}}